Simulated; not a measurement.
{"formula": "LaCo8P5", "space_group": "Pmmn", "property": "electric field gradients and quadrupole couplings", "method": {"name": "r²SCAN", "program": "dft", "known_error": "In our tests on 74 crystals, none a known magnet or with a U, 83 quadrupole couplings lay typically 10% from the measured ones, but small ones can be far off, and in four salts with nearly degenerate d orbitals Fe's Mössbauer splittings were mostly 1.6 to 3 times too large."}, "notes": ["The gradients are for atoms at rest. Vzz is the tensor's principal value of largest size. A coupling is the size of eQVzz/h, for the isotope's tabulated quadrupole moment Q (Stone, IAEA, INDC(NDS)-0833, 2021). A site's number counts its element's sites in the structure's order.", "The gradients are those of the magnetic state, whose order, uneven filling of the orbitals or slight distortion can give a site a gradient or an asymmetry that the structure's symmetry forbids. Where it makes a site's atoms differ, the largest is given. An NQR line leaves out the hyperfine field of that order, which would split it.", "The remaining notes are on the crystal's structure and ground state.", "r²SCAN puts the magnetic metals Cr, Fe and Co too low in energy beside many of their compounds, so one that has been made can seem unstable, most of all where that element is among its competing phases.", "r²SCAN can give a metal moments that are too large, or that the real one lacks, and can choose the wrong order."], "caution": "Some of these results are doubtful; see the notes after them.", "values": {"sites": {"La": {"Vzz_1e21_V_per_m2": -9.34, "asymmetry": 0.28, "isotope": "139La", "quadrupole_coupling_size_MHz": 46.5, "highest_NQR_line_MHz": 9.89}, "Co1": {"Vzz_1e21_V_per_m2": -1.88, "asymmetry": 0.39, "Vzz_axis": "along c (towards a neighbouring P)", "isotope": "59Co", "quadrupole_coupling_size_MHz": 19.1, "highest_NQR_line_MHz": 4.03}, "Co2": {"Vzz_1e21_V_per_m2": 0.61, "asymmetry": 0.15, "Vzz_axis": "along b", "isotope": "59Co", "quadrupole_coupling_size_MHz": 6.17, "highest_NQR_line_MHz": 1.32}, "Co3": {"Vzz_1e21_V_per_m2": 1.15, "asymmetry": 0.09, "Vzz_axis": "at 22° to its shortest bond (to P)", "isotope": "59Co", "quadrupole_coupling_size_MHz": 11.6, "highest_NQR_line_MHz": 2.49}, "Co4": {"Vzz_1e21_V_per_m2": -1.83, "asymmetry": 0.45, "Vzz_axis": "at 16° to its shortest bond (to P)", "isotope": "59Co", "quadrupole_coupling_size_MHz": 18.6, "highest_NQR_line_MHz": 3.9}, "Co5": {"Vzz_1e21_V_per_m2": -2.46, "asymmetry": 0.52, "Vzz_axis": "at 19° to its shortest bond (to P)", "isotope": "59Co", "quadrupole_coupling_size_MHz": 25.0, "highest_NQR_line_MHz": 5.21}, "P1": {"Vzz_1e21_V_per_m2": 3.57, "asymmetry": 0.45}, "P2": {"Vzz_1e21_V_per_m2": -1.88, "asymmetry": 0.15}, "P3": {"Vzz_1e21_V_per_m2": 5.2, "asymmetry": 0.24}}}, "structure": {"origin_choice": 2, "cell": {"a": 3.585, "b": 10.375, "c": 9.219}, "sites": [["La", "2a", 0.25, 0.25, 0.1756], ["Co", "2a", 0.25, 0.25, 0.8437], ["Co", "2b", 0.25, 0.75, 0.5438], ["Co", "4e", 0.25, 0.0064, 0.8901], ["Co", "4e", 0.25, 0.0817, 0.4812], ["Co", "4e", 0.25, 0.6048, 0.3029], ["P", "2a", 0.25, 0.25, 0.6107], ["P", "4e", 0.25, 0.5592, 0.6607], ["P", "4e", 0.25, 0.6306, 0.0672]], "relaxed_in": "r²SCAN", "starting_structure": "a measured one from the Crystallography Open Database"}, "ground_state": {"method": "r²SCAN", "program": "dft", "energy_above_hull_meV_per_atom": 13, "magnetic_order": "antiferromagnetic"}, "notes_on_the_results": {"notes": ["By Löwdin's projections, Co1's d orbitals hold 8.01 electrons, and dxy + dx²−y² − (dxz + dyz)/2 − dz² is −0.04, with z along the axis of Vzz; Co4's d orbitals hold 8.03 electrons, and dxy + dx²−y² − (dxz + dyz)/2 − dz² is −0.03, with z along the axis of Vzz; Co5's d orbitals hold 7.91 electrons, and dxy + dx²−y² − (dxz + dyz)/2 − dz² is +0.01, with z along the axis of Vzz. These counts move charge from anions to cations, so they compare only between sites with like neighbours, and to about 0.03 electron. A positive imbalance makes Vzz more positive, but uneven p orbitals, which aren't counted, often outweigh it.", "At La, P1, P2 and P3, a coarser mesh of k-points may change the gradient by up to a quarter, or by 0.04 × 10²¹ V/m² where it is small."]}, "run_times": {"this_property": ["r²SCAN single point with electric field gradients, 2 runs (56 atoms, spin-polarised): 7.7 min (96 k-points) and 29 min (192 k-points) on 16 vCPUs (AMD EPYC).", "r²SCAN single point (56 atoms, 132 k-points, spin-polarised): 10 min on 16 vCPUs (AMD EPYC).", "Together these used 13 vCPU-hours."]}}